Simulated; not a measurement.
{"formula": "VPd6Ga", "space_group": "P4/mmm", "property": "altermagnetism and spin splitting", "method": {"name": "r²SCAN", "program": "dft", "known_error": "Its classing of a given order agreed with a second analysis for all 137 antiferromagnets in our tests, so it is as sure as the calculated order and structure."}, "notes": ["In the calculated order, spins are opposed in all of the V–V pairs at 3.88 Å and in none at 5.48 Å. The real crystal's pattern can be another.", "The remaining notes are on the crystal's structure and ground state.", "r²SCAN can give a metal moments that are too large, or that the real one lacks, and can choose the wrong order."], "values": {"is_altermagnet": false, "largest_spin_moment_within_a_sphere_μB": 1.58}, "structure": {"cell": {"a": 3.878, "c": 7.761}, "sites": [["V", "1a", 0, 0, 0], ["Pd", "1c", 0.5, 0.5, 0], ["Pd", "1d", 0.5, 0.5, 0.5], ["Pd", "4i", 0, 0.5, 0.2474], ["Ga", "1b", 0, 0, 0.5]], "relaxed_in": "r²SCAN", "starting_structure": "a calculated one from the Alexandria database"}, "ground_state": {"method": "r²SCAN", "program": "dft", "energy_above_hull_meV_per_atom": 1, "magnetic_order": "antiferromagnetic"}, "notes_on_the_results": {"notes": ["It isn't an altermagnet, since a translation takes one spin's atoms to the other's, which makes the two spins' bands the same at every k-point. None of the orders that were searched is one."]}}